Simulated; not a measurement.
{"material": "monolayer WSe₂ on IrO₂(110)", "family": "contacts to monolayer semiconductors", "design": {"channel": "WSe2", "contact": "IrO2", "face": null}, "system": "monolayer WSe₂ on IrO₂(110)", "channel": "WSe₂", "contact": "IrO₂", "contact_structure": "rutile", "contact_face": "(110)", "method": "One unstrained sheet on a slab of the contact, relaxed in r²SCAN+rVV10 by our DFT code, with 0.1 eV of Gaussian smearing, from a structure that the learned potential PET-MAD had chosen and relaxed. The free sheet's HSE06 band edges, with spin–orbit shifts from r²SCAN in VASP, are placed by the electrostatic potential at the sheet's innermost atoms. The values are the cells' weighted mean.", "check_against_measurements": {"summary": "Against published spectra of 18 monolayers on clean conductors (such as those of Bruix et al.), hole barriers were 0.20 eV off (root mean square, and 0.64 at worst), and the change from one channel to another 0.13 eV off, while three monolayer transistors' electron barriers (Xing et al. and Liu et al.) were 0.16 to 0.63 eV under the calculated ones. The change from one contact to another is much less sure: in those spectra it was 0.23 eV off, no better than predicting no change (0.20), and in devices, mostly of thicker flakes that were calculated as one sheet, it was 0.34 eV off against 0.42, a gain that rests on one laboratory's series, with only 5 of 14 large calculated changes measured at half their size or more. One more measured contact gave no result, as its relaxation didn't settle. A later comparison, with one spectrum each of MoSSe, WSSe, PtTe₂, phosphorene, arsenene and PbI₂ (such as that of Sakano et al.), was worse: their hole barriers were 0.38 eV off (0.73 for phosphorene), and a change of channel 0.41 eV, against 0.73 for predicting none. Beyond those, only the dichalcogenides of Mo and W, PtSe₂, InSe and GaSe were compared. The other properties, the metallic compounds and most of the other contacts weren't.", "properties": {"electron barrier": {"bar": "missed, with an error of 0.23 eV in a change of contact in spectra, against 0.20 for predicting no change, though it met the bar in devices and, over all the spectra, for a change of channel", "least_change_taken_as_resolved": "0.45 eV"}, "hole barrier": {"bar": "missed, with an error of 0.23 eV in a change of contact in spectra, against 0.20 for predicting no change, though it met the bar in devices and, over all the spectra, for a change of channel", "least_change_taken_as_resolved": "0.45 eV"}}, "failed": {"a barrier's change between two contacts, against spectra": "an error in a change of 0.23 eV, against a bar of 0.40 and 0.20 for predicting no change, though it beat that against devices"}}, "limits": "This is an ideal, clean and static contact to an undoped sheet, unlike a metal that is evaporated straight onto one. The free sheet's edges are moved rigidly, which leaves out the contact's screening of the gap and the mixing of their states. Barriers read from transistors can be far lower. Only pure Fe, Co and Ni have spin, and no charge density wave is looked for. The sheet can shift one thin slab's work function by up to about 0.3 eV.", "definitions": "The electron barrier is the sheet's conduction edge less the Fermi level, and the hole barrier the Fermi level less its valence edge. The spacing is between the two facing planes of atoms. The work of separation parts the two without letting either relax.", "free_sheet": {"structure": "2H", "lattice_A": [3.299, 3.299], "ionisation_energy_eV": 5.229, "electron_affinity_eV": 3.48}, "values": {"electron_barrier_eV": 1.79, "hole_barrier_eV": -0.04, "work_function_of_slab_underside_eV": 6.133, "vacuum_level_change_on_adding_sheet_eV": -0.854, "rigid_work_of_separation_J_per_m2": 0.478, "spacing_between_outer_planes_A": 2.331}, "cells": [{"contact_thickness": "9 planes", "contact_strains": [0.0432, 0.0333], "area_A2": 150.78, "weight": 0.5, "values": {"electron_barrier_eV": 1.783, "hole_barrier_eV": -0.034, "work_function_of_slab_underside_eV": 6.129, "vacuum_level_change_on_adding_sheet_eV": -0.856, "rigid_work_of_separation_J_per_m2": 0.478, "spacing_between_outer_planes_A": 2.329}, "largest_force_eV_per_A": 0.03, "structure_from_learned_potential": {"cell_A": [[6.598, 0.0, 0.0], [0.0, 22.855, 0.0], [0.0, 0.0, 28.437]], "symbols": ["W", "Se", "Se", "W", "Se", "Se", "W", "Se", "Se", "W", "Se", "Se", "W", "Se", "Se", "W", "Se", "Se", "W", "Se", "Se", "W", "Se", "Se", "W", "Se", "Se", "W", "Se", "Se", "W", "Se", "Se", "W", "Se", "Se", "W", "Se", "Se", "W", "Se", "Se", "W", "Se", "Se", "W", "Se", "Se", "O", "O", "O", "O", "O", "O", "O", "O", "O", "O", "O", "O", "O", "O", "O", "O", "O", "O", "O", "O", "O", "Ir", "Ir", "Ir", "Ir", "Ir", "Ir", "Ir", "Ir", "Ir", "Ir", "Ir", "Ir", "Ir", "Ir", "O", "O", "O", "O", "O", "O", "O", "O", "O", "O", "O", "O", "O", "O", "O", "O", "O", "O", "O", "O", "O", "O", "O", "O", "O", "O", "O", "O", "Ir", "Ir", "Ir", "Ir", "Ir", "Ir", "Ir", "Ir", "Ir", "Ir", "Ir", "Ir", "Ir", "Ir", "O", "O", "O", "O", "O", "O", "O", "O", "O", "O", "O", "O", "O", "O", "O", "O", "O", "O", "O", "O", "O", "O", "O", "O", "O", "O", "O", "O", "Ir", "Ir", "Ir", "Ir", "Ir", "Ir", "Ir", "Ir", "Ir", "Ir", "Ir", "Ir", "Ir", "Ir", "O", "O", "O", "O", "O", "O", "O"], "positions_A": [[4.194, 6.159, 19.72], [4.197, 8.071, 21.378], [4.202, 8.066, 18.057], [7.493, 6.164, 19.72], [7.493, 8.073, 21.378], [7.495, 8.07, 18.062], [5.844, 9.032, 19.716], [5.846, 10.93, 21.384], [5.84, 10.946, 18.07], [4.188, 11.882, 19.728], [4.199, 13.776, 21.405], [4.195, 13.786, 18.066], [9.144, 9.023, 19.717], [9.139, 10.923, 21.388], [9.143, 10.926, 18.053], [7.496, 11.889, 19.722], [7.495, 13.782, 21.397], [7.507, 13.81, 18.085], [5.841, 14.743, 19.739], [5.841, 16.636, 21.419], [5.83, 16.664, 18.112], [4.182, 17.594, 19.764], [4.195, 19.492, 21.437], [4.196, 19.492, 18.088], [9.152, 14.74, 19.745], [9.14, 16.631, 21.428], [9.146, 16.642, 18.079], [7.497, 17.592, 19.76], [7.499, 19.493, 21.429], [7.509, 19.498, 18.121], [5.842, 20.44, 19.767], [5.842, 22.352, 21.422], [5.838, 22.332, 18.113], [4.189, 23.298, 19.751], [4.194, 25.212, 21.403], [4.202, 25.198, 18.071], [9.154, 20.447, 19.765], [9.144, 22.353, 21.426], [9.143, 22.344, 18.081], [7.495, 23.295, 19.754], [7.496, 25.21, 21.404], [7.496, 25.183, 18.085], [5.846, 26.152, 19.735], [5.845, 28.069, 21.386], [5.847, 28.049, 18.072], [9.143, 26.152, 19.731], [9.142, 28.067, 21.384], [9.14, 28.058, 18.06], [0.056, 0.012, 15.512], [-0.026, 3.276, 15.521], [0.003, 6.536, 15.525], [0.022, 9.786, 15.524], [-0.047, 13.047, 15.52], [0.07, 16.314, 15.512], [-0.068, 19.589, 15.512], [4.548, 21.231, 14.462], [4.549, 1.627, 14.453], [4.548, 4.901, 14.459], [4.548, 8.165, 14.446], [4.547, 11.422, 14.458], [4.549, 14.701, 14.456], [4.548, 17.947, 14.458], [2.049, 21.212, 14.457], [2.05, 1.639, 14.458], [2.05, 4.895, 14.447], [2.05, 8.161, 14.454], [2.049, 11.433, 14.448], [2.05, 14.683, 14.456], [2.049, 17.967, 14.458], [3.293, -0.001, 14.339], [3.302, 3.264, 14.336], [3.298, 6.531, 14.334], [3.295, 9.8, 14.335], [3.304, 13.065, 14.337], [3.292, 16.328, 14.34], [3.306, 19.59, 14.339], [0.0, 21.224, 14.396], [0.002, 1.639, 14.396], [0.0, 4.901, 14.397], [0.002, 8.162, 14.396], [0.0, 11.422, 14.397], [0.002, 14.686, 14.396], [0.001, 17.955, 14.396], [0.0, 0.0, 13.181], [0.0, 3.265, 13.181], [0.0, 6.53, 13.181], [0.0, 9.795, 13.181], [0.0, 13.06, 13.181], [0.0, 16.325, 13.181], [0.0, 19.59, 13.181], [3.299, 0.0, 12.425], [3.299, 3.265, 12.425], [3.299, 6.53, 12.425], [3.299, 9.795, 12.425], [3.299, 13.06, 12.425], [3.299, 16.325, 12.425], [3.299, 19.59, 12.425], [1.262, 21.222, 11.237], [1.262, 1.632, 11.237], [1.262, 4.897, 11.237], [1.262, 8.162, 11.237], [1.262, 11.427, 11.237], [1.262, 14.692, 11.237], [1.262, 17.957, 11.237], [5.336, 21.222, 11.237], [5.336, 1.632, 11.237], [5.336, 4.897, 11.237], [5.336, 8.162, 11.237], [5.336, 11.427, 11.237], [5.336, 14.692, 11.237], [5.336, 17.957, 11.237], [0.0, 0.0, 11.239], [0.0, 3.265, 11.239], [0.0, 6.53, 11.239], [0.0, 9.795, 11.239], [0.0, 13.06, 11.239], [0.0, 16.325, 11.239], [0.0, 19.59, 11.239], [3.299, 21.222, 11.239], [3.299, 1.632, 11.239], [3.299, 4.897, 11.239], [3.299, 8.162, 11.239], [3.299, 11.427, 11.239], [3.299, 14.692, 11.239], [3.299, 17.957, 11.239], [3.299, 0.0, 10.033], [3.299, 3.265, 10.033], [3.299, 6.53, 10.033], [3.299, 9.795, 10.033], [3.299, 13.06, 10.033], [3.299, 16.325, 10.033], [3.299, 19.59, 10.033], [0.0, 0.0, 9.319], [0.0, 3.265, 9.319], [0.0, 6.53, 9.319], [0.0, 9.795, 9.319], [0.0, 13.06, 9.319], [0.0, 16.325, 9.319], [0.0, 19.59, 9.319], [4.56, 21.222, 8.016], [4.56, 1.632, 8.016], [4.56, 4.897, 8.016], [4.56, 8.162, 8.016], [4.56, 11.427, 8.016], [4.56, 14.692, 8.016], [4.56, 17.957, 8.016], [2.037, 21.222, 8.016], [2.037, 1.632, 8.016], [2.037, 4.897, 8.016], [2.037, 8.162, 8.016], [2.037, 11.427, 8.016], [2.037, 14.692, 8.016], [2.037, 17.957, 8.016], [3.299, 0.0, 8.109], [3.299, 3.265, 8.109], [3.299, 6.53, 8.109], [3.299, 9.795, 8.109], [3.299, 13.06, 8.109], [3.299, 16.325, 8.109], [3.299, 19.59, 8.109], [0.0, 21.222, 8.109], [0.0, 1.632, 8.109], [0.0, 4.897, 8.109], [0.0, 8.162, 8.109], [0.0, 11.427, 8.109], [0.0, 14.692, 8.109], [0.0, 17.957, 8.109], [0.0, 0.0, 7.0], [0.0, 3.265, 7.0], [0.0, 6.53, 7.0], [0.0, 9.795, 7.0], [0.0, 13.06, 7.0], [0.0, 16.325, 7.0], [0.0, 19.59, 7.0]]}, "structure_after_dft": {"cell_A": [[6.598, 0.0, 0.0], [0.0, 22.855, 0.0], [0.0, 0.0, 28.437]], "symbols": ["W", "Se", "Se", "W", "Se", "Se", "W", "Se", "Se", "W", "Se", "Se", "W", "Se", "Se", "W", "Se", "Se", "W", "Se", "Se", "W", "Se", "Se", "W", "Se", "Se", "W", "Se", "Se", "W", "Se", "Se", "W", "Se", "Se", "W", "Se", "Se", "W", "Se", "Se", "W", "Se", "Se", "W", "Se", "Se", "O", "O", "O", "O", "O", "O", "O", "O", "O", "O", "O", "O", "O", "O", "O", "O", "O", "O", "O", "O", "O", "Ir", "Ir", "Ir", "Ir", "Ir", "Ir", "Ir", "Ir", "Ir", "Ir", "Ir", "Ir", "Ir", "Ir", "O", "O", "O", "O", "O", "O", "O", "O", "O", "O", "O", "O", "O", "O", "O", "O", "O", "O", "O", "O", "O", "O", "O", "O", "O", "O", "O", "O", "Ir", "Ir", "Ir", "Ir", "Ir", "Ir", "Ir", "Ir", "Ir", "Ir", "Ir", "Ir", "Ir", "Ir", "O", "O", "O", "O", "O", "O", "O", "O", "O", "O", "O", "O", "O", "O", "O", "O", "O", "O", "O", "O", "O", "O", "O", "O", "O", "O", "O", "O", "Ir", "Ir", "Ir", "Ir", "Ir", "Ir", "Ir", "Ir", "Ir", "Ir", "Ir", "Ir", "Ir", "Ir", "O", "O", "O", "O", "O", "O", "O"], "positions_A": [[4.19, 6.164, 19.571], [4.193, 8.084, 21.219], [4.191, 8.055, 17.878], [7.482, 6.168, 19.57], [7.487, 8.085, 21.224], [7.493, 8.057, 17.902], [5.842, 9.029, 19.544], [5.836, 10.949, 21.193], [5.82, 10.924, 17.881], [4.178, 11.882, 19.519], [4.196, 13.796, 21.167], [4.177, 13.758, 17.811], [9.138, 9.019, 19.548], [9.129, 10.942, 21.19], [9.139, 10.896, 17.842], [7.485, 11.884, 19.51], [7.49, 13.8, 21.164], [7.514, 13.788, 17.858], [5.836, 14.735, 19.486], [5.829, 16.641, 21.158], [5.8, 16.658, 17.867], [4.164, 17.607, 19.505], [4.189, 19.49, 21.19], [4.173, 19.52, 17.825], [9.152, 14.744, 19.498], [9.126, 16.641, 21.164], [9.148, 16.636, 17.799], [7.486, 17.588, 19.49], [7.494, 19.481, 21.181], [7.517, 19.52, 17.886], [5.836, 20.439, 19.526], [5.83, 22.334, 21.217], [5.812, 22.366, 17.92], [4.176, 23.318, 19.564], [4.186, 25.211, 21.242], [4.186, 25.238, 17.89], [9.152, 20.465, 19.532], [9.134, 22.347, 21.221], [9.142, 22.39, 17.859], [7.484, 23.299, 19.56], [7.491, 25.198, 21.242], [7.496, 25.208, 17.927], [5.841, 26.159, 19.58], [5.837, 28.07, 21.244], [5.834, 28.051, 17.925], [9.138, 26.167, 19.577], [9.135, 28.076, 21.238], [9.135, 28.076, 17.894], [0.146, 0.015, 15.536], [-0.072, 3.279, 15.548], [0.021, 6.536, 15.553], [0.062, 9.782, 15.55], [-0.105, 13.042, 15.546], [0.167, 16.31, 15.535], [-0.14, 19.589, 15.537], [4.556, 21.235, 14.482], [4.555, 1.621, 14.472], [4.555, 4.903, 14.473], [4.554, 8.167, 14.459], [4.557, 11.421, 14.475], [4.555, 14.708, 14.472], [4.558, 17.941, 14.486], [2.053, 21.206, 14.479], [2.052, 1.643, 14.476], [2.052, 4.893, 14.462], [2.049, 8.162, 14.469], [2.052, 11.44, 14.462], [2.05, 14.679, 14.479], [2.054, 17.973, 14.477], [3.289, -0.008, 14.409], [3.313, 3.259, 14.4], [3.3, 6.53, 14.398], [3.298, 9.804, 14.401], [3.314, 13.07, 14.407], [3.289, 16.331, 14.414], [3.322, 19.587, 14.412], [0.007, 21.226, 14.426], [0.001, 1.64, 14.425], [0.009, 4.902, 14.424], [-0.002, 8.161, 14.422], [0.011, 11.421, 14.424], [-0.002, 14.684, 14.426], [0.01, 17.955, 14.426], [0.0, 0.0, 13.24], [0.0, 3.265, 13.24], [0.0, 6.53, 13.24], [0.0, 9.795, 13.24], [0.0, 13.06, 13.24], [0.0, 16.325, 13.24], [0.0, 19.59, 13.24], [3.299, 0.0, 12.496], [3.299, 3.265, 12.496], [3.299, 6.53, 12.496], [3.299, 9.795, 12.496], [3.299, 13.06, 12.496], [3.299, 16.325, 12.496], [3.299, 19.59, 12.496], [1.262, 21.222, 11.312], [1.262, 1.632, 11.312], [1.262, 4.897, 11.312], [1.262, 8.162, 11.312], [1.262, 11.427, 11.312], [1.262, 14.692, 11.312], [1.262, 17.957, 11.312], [5.336, 21.222, 11.312], [5.336, 1.632, 11.312], [5.336, 4.897, 11.312], [5.336, 8.162, 11.312], [5.336, 11.427, 11.312], [5.336, 14.692, 11.312], [5.336, 17.957, 11.312], [0.0, 0.0, 11.313], [0.0, 3.265, 11.313], [0.0, 6.53, 11.313], [0.0, 9.795, 11.313], [0.0, 13.06, 11.313], [0.0, 16.325, 11.313], [0.0, 19.59, 11.313], [3.299, 21.222, 11.313], [3.299, 1.632, 11.313], [3.299, 4.897, 11.313], [3.299, 8.162, 11.313], [3.299, 11.427, 11.313], [3.299, 14.692, 11.313], [3.299, 17.957, 11.313], [3.299, 0.0, 10.125], [3.299, 3.265, 10.125], [3.299, 6.53, 10.125], [3.299, 9.795, 10.125], [3.299, 13.06, 10.125], [3.299, 16.325, 10.125], [3.299, 19.59, 10.125], [0.0, 0.0, 9.393], [0.0, 3.265, 9.393], [0.0, 6.53, 9.393], [0.0, 9.795, 9.393], [0.0, 13.06, 9.393], [0.0, 16.325, 9.393], [0.0, 19.59, 9.393], [4.56, 21.222, 8.146], [4.56, 1.632, 8.146], [4.56, 4.897, 8.146], [4.56, 8.162, 8.146], [4.56, 11.427, 8.146], [4.56, 14.692, 8.146], [4.56, 17.957, 8.146], [2.037, 21.222, 8.146], [2.037, 1.632, 8.146], [2.037, 4.897, 8.146], [2.037, 8.162, 8.146], [2.037, 11.427, 8.146], [2.037, 14.692, 8.146], [2.037, 17.957, 8.146], [3.299, 0.0, 8.216], [3.299, 3.265, 8.216], [3.299, 6.53, 8.216], [3.299, 9.795, 8.216], [3.299, 13.06, 8.216], [3.299, 16.325, 8.216], [3.299, 19.59, 8.216], [0.0, 21.222, 8.216], [0.0, 1.632, 8.216], [0.0, 4.897, 8.216], [0.0, 8.162, 8.216], [0.0, 11.427, 8.216], [0.0, 14.692, 8.216], [0.0, 17.957, 8.216], [0.0, 0.0, 7.085], [0.0, 3.265, 7.085], [0.0, 6.53, 7.085], [0.0, 9.795, 7.085], [0.0, 13.06, 7.085], [0.0, 16.325, 7.085], [0.0, 19.59, 7.085]]}}, {"contact_thickness": "12 planes", "contact_strains": [0.0432, 0.0333], "area_A2": 150.78, "weight": 0.5, "values": {"electron_barrier_eV": 1.797, "hole_barrier_eV": -0.047, "work_function_of_slab_underside_eV": 6.138, "vacuum_level_change_on_adding_sheet_eV": -0.852, "rigid_work_of_separation_J_per_m2": 0.478, "spacing_between_outer_planes_A": 2.333}, "largest_force_eV_per_A": 0.025, "structure_from_learned_potential": {"cell_A": [[6.598, 0.0, 0.0], [0.0, 22.855, 0.0], [0.0, 0.0, 31.608]], "symbols": ["W", "Se", "Se", "W", "Se", "Se", "W", "Se", "Se", "W", "Se", "Se", "W", "Se", "Se", "W", "Se", "Se", "W", "Se", "Se", "W", "Se", "Se", "W", "Se", "Se", "W", "Se", "Se", "W", "Se", "Se", "W", "Se", "Se", "W", "Se", "Se", "W", "Se", "Se", "W", "Se", "Se", "W", "Se", "Se", "O", "O", "O", "O", "O", "O", "O", "O", "O", "O", "O", "O", "O", "O", "O", "O", "O", "O", "O", "O", "O", "Ir", "Ir", "Ir", "Ir", "Ir", "Ir", "Ir", "Ir", "Ir", "Ir", "Ir", "Ir", "Ir", "Ir", "O", "O", "O", "O", "O", "O", "O", "O", "O", "O", "O", "O", "O", "O", "O", "O", "O", "O", "O", "O", "O", "O", "O", "O", "O", "O", "O", "O", "Ir", "Ir", "Ir", "Ir", "Ir", "Ir", "Ir", "Ir", "Ir", "Ir", "Ir", "Ir", "Ir", "Ir", "O", "O", "O", "O", "O", "O", "O", "O", "O", "O", "O", "O", "O", "O", "O", "O", "O", "O", "O", "O", "O", "O", "O", "O", "O", "O", "O", "O", "Ir", "Ir", "Ir", "Ir", "Ir", "Ir", "Ir", "Ir", "Ir", "Ir", "Ir", "Ir", "Ir", "Ir", "O", "O", "O", "O", "O", "O", "O", "O", "O", "O", "O", "O", "O", "O", "Ir", "Ir", "Ir", "Ir", "Ir", "Ir", "Ir", "Ir", "Ir", "Ir", "Ir", "Ir", "Ir", "Ir", "O", "O", "O", "O", "O", "O", "O", "O", "O", "O", "O", "O", "O", "O", "O", "O", "O", "O", "O", "O", "O"], "positions_A": [[4.193, 6.152, 22.836], [4.197, 8.064, 24.49], [4.202, 8.057, 21.169], [7.493, 6.156, 22.836], [7.493, 8.066, 24.49], [7.495, 8.062, 21.176], [5.844, 9.025, 22.829], [5.846, 10.915, 24.506], [5.84, 10.947, 21.192], [4.188, 11.875, 22.856], [4.199, 13.757, 24.547], [4.195, 13.791, 21.209], [9.145, 9.016, 22.831], [9.139, 10.908, 24.509], [9.143, 10.927, 21.175], [7.496, 11.882, 22.849], [7.495, 13.763, 24.54], [7.507, 13.815, 21.227], [5.841, 14.736, 22.889], [5.842, 16.619, 24.582], [5.832, 16.665, 21.275], [4.184, 17.587, 22.932], [4.196, 19.483, 24.608], [4.198, 19.486, 21.261], [9.152, 14.733, 22.895], [9.142, 16.614, 24.591], [9.147, 16.644, 21.243], [7.498, 17.585, 22.928], [7.5, 19.485, 24.601], [7.509, 19.492, 21.291], [5.843, 20.432, 22.938], [5.842, 22.353, 24.584], [5.84, 22.316, 21.275], [4.19, 23.29, 22.908], [4.194, 25.216, 24.544], [4.202, 25.178, 21.212], [9.154, 20.439, 22.936], [9.145, 22.354, 24.588], [9.144, 22.329, 21.244], [7.496, 23.288, 22.91], [7.496, 25.215, 24.545], [7.495, 25.164, 21.226], [5.845, 26.145, 22.869], [5.845, 28.07, 24.506], [5.847, 28.032, 21.194], [9.143, 26.144, 22.864], [9.142, 28.068, 24.505], [9.139, 28.042, 21.181], [0.047, 0.012, 18.651], [-0.023, 3.276, 18.658], [0.0, 6.536, 18.66], [0.02, 9.786, 18.659], [-0.046, 13.048, 18.656], [0.06, 16.314, 18.65], [-0.064, 19.589, 18.65], [4.547, 21.23, 17.595], [4.548, 1.628, 17.585], [4.547, 4.9, 17.592], [4.547, 8.165, 17.577], [4.546, 11.423, 17.59], [4.547, 14.7, 17.588], [4.547, 17.948, 17.592], [2.047, 21.214, 17.592], [2.049, 1.639, 17.592], [2.049, 4.896, 17.579], [2.048, 8.161, 17.588], [2.047, 11.432, 17.581], [2.048, 14.684, 17.591], [2.047, 17.966, 17.592], [3.292, -0.001, 17.468], [3.301, 3.264, 17.466], [3.297, 6.531, 17.464], [3.294, 9.8, 17.466], [3.302, 13.064, 17.467], [3.29, 16.328, 17.469], [3.303, 19.59, 17.469], [-0.001, 21.224, 17.533], [0.002, 1.638, 17.532], [-0.0, 4.901, 17.532], [0.001, 8.161, 17.531], [-0.001, 11.423, 17.532], [0.0, 14.687, 17.532], [-0.001, 17.956, 17.533], [0.0, 0.0, 16.318], [0.0, 3.265, 16.318], [0.0, 6.53, 16.318], [0.0, 9.795, 16.318], [0.0, 13.06, 16.318], [0.0, 16.325, 16.318], [0.0, 19.59, 16.318], [3.299, 0.0, 15.555], [3.299, 3.265, 15.555], [3.299, 6.53, 15.555], [3.299, 9.795, 15.555], [3.299, 13.06, 15.555], [3.299, 16.325, 15.555], [3.299, 19.59, 15.555], [1.262, 21.222, 14.381], [1.262, 1.632, 14.381], [1.262, 4.897, 14.381], [1.262, 8.162, 14.381], [1.262, 11.427, 14.381], [1.262, 14.692, 14.381], [1.262, 17.957, 14.381], [5.336, 21.222, 14.381], [5.336, 1.632, 14.381], [5.336, 4.897, 14.381], [5.336, 8.162, 14.381], [5.336, 11.427, 14.381], [5.336, 14.692, 14.381], [5.336, 17.957, 14.381], [0.0, 0.0, 14.382], [0.0, 3.265, 14.382], [0.0, 6.53, 14.382], [0.0, 9.795, 14.382], [0.0, 13.06, 14.382], [0.0, 16.325, 14.382], [0.0, 19.59, 14.382], [3.299, 21.222, 14.382], [3.299, 1.632, 14.382], [3.299, 4.897, 14.382], [3.299, 8.162, 14.382], [3.299, 11.427, 14.382], [3.299, 14.692, 14.382], [3.299, 17.957, 14.382], [3.299, 0.0, 13.184], [3.299, 3.265, 13.184], [3.299, 6.53, 13.184], [3.299, 9.795, 13.184], [3.299, 13.06, 13.184], [3.299, 16.325, 13.184], [3.299, 19.59, 13.184], [0.0, 0.0, 12.432], [0.0, 3.265, 12.432], [0.0, 6.53, 12.432], [0.0, 9.795, 12.432], [0.0, 13.06, 12.432], [0.0, 16.325, 12.432], [0.0, 19.59, 12.432], [4.56, 21.222, 11.23], [4.56, 1.632, 11.23], [4.56, 4.897, 11.23], [4.56, 8.162, 11.23], [4.56, 11.427, 11.23], [4.56, 14.692, 11.23], [4.56, 17.957, 11.23], [2.037, 21.222, 11.23], [2.037, 1.632, 11.23], [2.037, 4.897, 11.23], [2.037, 8.162, 11.23], [2.037, 11.427, 11.23], [2.037, 14.692, 11.23], [2.037, 17.957, 11.23], [3.299, 0.0, 11.233], [3.299, 3.265, 11.233], [3.299, 6.53, 11.233], [3.299, 9.795, 11.233], [3.299, 13.06, 11.233], [3.299, 16.325, 11.233], [3.299, 19.59, 11.233], [0.0, 21.222, 11.233], [0.0, 1.632, 11.233], [0.0, 4.897, 11.233], [0.0, 8.162, 11.233], [0.0, 11.427, 11.233], [0.0, 14.692, 11.233], [0.0, 17.957, 11.233], [0.0, 0.0, 10.037], [0.0, 3.265, 10.037], [0.0, 6.53, 10.037], [0.0, 9.795, 10.037], [0.0, 13.06, 10.037], [0.0, 16.325, 10.037], [0.0, 19.59, 10.037], [3.299, 0.0, 9.317], [3.299, 3.265, 9.317], [3.299, 6.53, 9.317], [3.299, 9.795, 9.317], [3.299, 13.06, 9.317], [3.299, 16.325, 9.317], [3.299, 19.59, 9.317], [0.0, 0.0, 8.11], [0.0, 3.265, 8.11], [0.0, 6.53, 8.11], [0.0, 9.795, 8.11], [0.0, 13.06, 8.11], [0.0, 16.325, 8.11], [0.0, 19.59, 8.11], [3.299, 21.222, 8.11], [3.299, 1.632, 8.11], [3.299, 4.897, 8.11], [3.299, 8.162, 8.11], [3.299, 11.427, 8.11], [3.299, 14.692, 8.11], [3.299, 17.957, 8.11], [1.262, 21.222, 8.016], [1.262, 1.632, 8.016], [1.262, 4.897, 8.016], [1.262, 8.162, 8.016], [1.262, 11.427, 8.016], [1.262, 14.692, 8.016], [1.262, 17.957, 8.016], [5.336, 21.222, 8.016], [5.336, 1.632, 8.016], [5.336, 4.897, 8.016], [5.336, 8.162, 8.016], [5.336, 11.427, 8.016], [5.336, 14.692, 8.016], [5.336, 17.957, 8.016], [3.299, 0.0, 7.0], [3.299, 3.265, 7.0], [3.299, 6.53, 7.0], [3.299, 9.795, 7.0], [3.299, 13.06, 7.0], [3.299, 16.325, 7.0], [3.299, 19.59, 7.0]]}, "structure_after_dft": {"cell_A": [[6.598, 0.0, 0.0], [0.0, 22.855, 0.0], [0.0, 0.0, 31.608]], "symbols": ["W", "Se", "Se", "W", "Se", "Se", "W", "Se", "Se", "W", "Se", "Se", "W", "Se", "Se", "W", "Se", "Se", "W", "Se", "Se", "W", "Se", "Se", "W", "Se", "Se", "W", "Se", "Se", "W", "Se", "Se", "W", "Se", "Se", "W", "Se", "Se", "W", "Se", "Se", "W", "Se", "Se", "W", "Se", "Se", "O", "O", "O", "O", "O", "O", "O", "O", "O", "O", "O", "O", "O", "O", "O", "O", "O", "O", "O", "O", "O", "Ir", "Ir", "Ir", "Ir", "Ir", "Ir", "Ir", "Ir", "Ir", "Ir", "Ir", "Ir", "Ir", "Ir", "O", "O", "O", "O", "O", "O", "O", "O", "O", "O", "O", "O", "O", "O", "O", "O", "O", "O", "O", "O", "O", "O", "O", "O", "O", "O", "O", "O", "Ir", "Ir", "Ir", "Ir", "Ir", "Ir", "Ir", "Ir", "Ir", "Ir", "Ir", "Ir", "Ir", "Ir", "O", "O", "O", "O", "O", "O", "O", "O", "O", "O", "O", "O", "O", "O", "O", "O", "O", "O", "O", "O", "O", "O", "O", "O", "O", "O", "O", "O", "Ir", "Ir", "Ir", "Ir", "Ir", "Ir", "Ir", "Ir", "Ir", "Ir", "Ir", "Ir", "Ir", "Ir", "O", "O", "O", "O", "O", "O", "O", "O", "O", "O", "O", "O", "O", "O", "Ir", "Ir", "Ir", "Ir", "Ir", "Ir", "Ir", "Ir", "Ir", "Ir", "Ir", "Ir", "Ir", "Ir", "O", "O", "O", "O", "O", "O", "O", "O", "O", "O", "O", "O", "O", "O", "O", "O", "O", "O", "O", "O", "O"], "positions_A": [[4.186, 6.157, 22.683], [4.189, 8.076, 24.331], [4.187, 8.048, 20.991], [7.478, 6.16, 22.683], [7.483, 8.077, 24.336], [7.489, 8.05, 21.014], [5.838, 9.021, 22.658], [5.832, 10.94, 24.307], [5.816, 10.918, 20.995], [4.174, 11.874, 22.635], [4.192, 13.786, 24.284], [4.173, 13.75, 20.928], [9.134, 9.012, 22.661], [9.125, 10.932, 24.304], [9.135, 10.89, 20.957], [7.481, 11.876, 22.626], [7.487, 13.791, 24.281], [7.511, 13.782, 20.975], [5.833, 14.727, 22.604], [5.825, 16.633, 24.277], [5.797, 16.65, 20.986], [4.16, 17.599, 22.624], [4.185, 19.483, 24.308], [4.168, 19.512, 20.944], [9.148, 14.736, 22.616], [9.123, 16.633, 24.283], [9.145, 16.628, 20.917], [7.483, 17.58, 22.609], [7.49, 19.474, 24.3], [7.512, 19.512, 21.005], [5.832, 20.432, 22.644], [5.826, 22.327, 24.335], [5.809, 22.357, 21.036], [4.173, 23.31, 22.681], [4.182, 25.205, 24.356], [4.183, 25.229, 21.006], [9.147, 20.458, 22.651], [9.13, 22.341, 24.338], [9.139, 22.381, 20.977], [7.479, 23.291, 22.677], [7.486, 25.192, 24.356], [7.492, 25.199, 21.041], [5.837, 26.151, 22.694], [5.833, 28.063, 24.356], [5.83, 28.043, 21.037], [9.133, 26.16, 22.691], [9.131, 28.069, 24.35], [9.13, 28.068, 21.008], [0.137, 0.016, 18.648], [-0.07, 3.28, 18.661], [0.017, 6.536, 18.666], [0.061, 9.781, 18.662], [-0.104, 13.042, 18.657], [0.156, 16.31, 18.645], [-0.134, 19.59, 18.647], [4.556, 21.235, 17.591], [4.555, 1.622, 17.582], [4.556, 4.903, 17.582], [4.554, 8.167, 17.568], [4.557, 11.421, 17.584], [4.554, 14.707, 17.581], [4.558, 17.942, 17.595], [2.051, 21.206, 17.589], [2.05, 1.643, 17.585], [2.05, 4.894, 17.572], [2.047, 8.162, 17.579], [2.05, 11.439, 17.571], [2.048, 14.679, 17.589], [2.052, 17.972, 17.586], [3.289, -0.007, 17.519], [3.312, 3.259, 17.51], [3.299, 6.531, 17.508], [3.297, 9.804, 17.511], [3.313, 13.07, 17.517], [3.288, 16.331, 17.525], [3.32, 19.587, 17.522], [0.006, 21.226, 17.535], [0.0, 1.641, 17.534], [0.008, 4.902, 17.532], [-0.002, 8.161, 17.531], [0.01, 11.42, 17.533], [-0.003, 14.684, 17.534], [0.009, 17.955, 17.534], [0.0, 0.0, 16.349], [0.0, 3.265, 16.349], [0.0, 6.53, 16.349], [0.0, 9.795, 16.349], [0.0, 13.06, 16.349], [0.0, 16.325, 16.349], [0.0, 19.59, 16.349], [3.299, 0.0, 15.605], [3.299, 3.265, 15.605], [3.299, 6.53, 15.605], [3.299, 9.795, 15.605], [3.299, 13.06, 15.605], [3.299, 16.325, 15.605], [3.299, 19.59, 15.605], [1.262, 21.222, 14.433], [1.262, 1.632, 14.433], [1.262, 4.897, 14.433], [1.262, 8.162, 14.433], [1.262, 11.427, 14.433], [1.262, 14.692, 14.433], [1.262, 17.957, 14.433], [5.336, 21.222, 14.433], [5.336, 1.632, 14.433], [5.336, 4.897, 14.433], [5.336, 8.162, 14.433], [5.336, 11.427, 14.433], [5.336, 14.692, 14.433], [5.336, 17.957, 14.433], [0.0, 0.0, 14.43], [0.0, 3.265, 14.43], [0.0, 6.53, 14.43], [0.0, 9.795, 14.43], [0.0, 13.06, 14.43], [0.0, 16.325, 14.43], [0.0, 19.59, 14.43], [3.299, 21.222, 14.43], [3.299, 1.632, 14.43], [3.299, 4.897, 14.43], [3.299, 8.162, 14.43], [3.299, 11.427, 14.43], [3.299, 14.692, 14.43], [3.299, 17.957, 14.43], [3.299, 0.0, 13.252], [3.299, 3.265, 13.252], [3.299, 6.53, 13.252], [3.299, 9.795, 13.252], [3.299, 13.06, 13.252], [3.299, 16.325, 13.252], [3.299, 19.59, 13.252], [0.0, 0.0, 12.493], [0.0, 3.265, 12.493], [0.0, 6.53, 12.493], [0.0, 9.795, 12.493], [0.0, 13.06, 12.493], [0.0, 16.325, 12.493], [0.0, 19.59, 12.493], [4.56, 21.222, 11.31], [4.56, 1.632, 11.31], [4.56, 4.897, 11.31], [4.56, 8.162, 11.31], [4.56, 11.427, 11.31], [4.56, 14.692, 11.31], [4.56, 17.957, 11.31], [2.037, 21.222, 11.31], [2.037, 1.632, 11.31], [2.037, 4.897, 11.31], [2.037, 8.162, 11.31], [2.037, 11.427, 11.31], [2.037, 14.692, 11.31], [2.037, 17.957, 11.31], [3.299, 0.0, 11.313], [3.299, 3.265, 11.313], [3.299, 6.53, 11.313], [3.299, 9.795, 11.313], [3.299, 13.06, 11.313], [3.299, 16.325, 11.313], [3.299, 19.59, 11.313], [0.0, 21.222, 11.313], [0.0, 1.632, 11.313], [0.0, 4.897, 11.313], [0.0, 8.162, 11.313], [0.0, 11.427, 11.313], [0.0, 14.692, 11.313], [0.0, 17.957, 11.313], [0.0, 0.0, 10.132], [0.0, 3.265, 10.132], [0.0, 6.53, 10.132], [0.0, 9.795, 10.132], [0.0, 13.06, 10.132], [0.0, 16.325, 10.132], [0.0, 19.59, 10.132], [3.299, 0.0, 9.398], [3.299, 3.265, 9.398], [3.299, 6.53, 9.398], [3.299, 9.795, 9.398], [3.299, 13.06, 9.398], [3.299, 16.325, 9.398], [3.299, 19.59, 9.398], [0.0, 0.0, 8.222], [0.0, 3.265, 8.222], [0.0, 6.53, 8.222], [0.0, 9.795, 8.222], [0.0, 13.06, 8.222], [0.0, 16.325, 8.222], [0.0, 19.59, 8.222], [3.299, 21.222, 8.222], [3.299, 1.632, 8.222], [3.299, 4.897, 8.222], [3.299, 8.162, 8.222], [3.299, 11.427, 8.222], [3.299, 14.692, 8.222], [3.299, 17.957, 8.222], [1.262, 21.222, 8.152], [1.262, 1.632, 8.152], [1.262, 4.897, 8.152], [1.262, 8.162, 8.152], [1.262, 11.427, 8.152], [1.262, 14.692, 8.152], [1.262, 17.957, 8.152], [5.336, 21.222, 8.152], [5.336, 1.632, 8.152], [5.336, 4.897, 8.152], [5.336, 8.162, 8.152], [5.336, 11.427, 8.152], [5.336, 14.692, 8.152], [5.336, 17.957, 8.152], [3.299, 0.0, 7.089], [3.299, 3.265, 7.089], [3.299, 6.53, 7.089], [3.299, 9.795, 7.089], [3.299, 13.06, 7.089], [3.299, 16.325, 7.089], [3.299, 19.59, 7.089]]}}], "notes_on_the_results": {"notes": ["in the slab's own method the sheet's valence edge lies at −0.08 eV from the Fermi level, so with 0.1 eV of smearing holes enter that band and hold the Fermi level there; the hole barrier uses HSE06's edge with its spin–orbit shift, which lies at +0.12 eV from that one"]}, "run_times": ["starting structure from the learned potential PET-MAD, 2 runs (174 to 216 atoms): 115 to 118 s each on 16 vCPUs (AMD EPYC, Intel Xeon).", "r²SCAN+rVV10 relaxation in our DFT code, 2 runs (174 to 216 atoms): 1,675 to 3,572 s each on 60 vCPUs (AMD EPYC).", "r²SCAN+rVV10 single point in our DFT code, 2 runs (174 to 216 atoms): 220 to 388 s each on 60 vCPUs (AMD EPYC).", "r²SCAN+rVV10 single points on the whole and its two parts in our DFT code, 2 runs (174 to 216 atoms): 379 to 720 s each on 60 vCPUs (AMD EPYC)."]}